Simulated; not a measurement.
{"formula": "Ba2BiAlSe5", "space_group": "Cmc2_1", "property": "refractive index and optical absorption", "method": {"name": "r²SCAN with spin–orbit coupling, by independent particles, with the shift that would give HSE06's gap without the coupling, and without excitons, local fields or phonons", "program": "dft", "known_error": "In our tests it missed 15 measured gaps of compounds of Tl, Pb or Bi by 0.4 eV on average, mostly too low, and eight refractive indices were 4% too high."}, "notes": ["Each transition is smeared by 0.1 eV, which limits how well an onset is placed.", "The remaining notes are on the crystal's structure and ground state.", "Without spin–orbit coupling, the gap in r²SCAN+rVV10 of a compound of Pb, Bi or Po can be far wider than the real one, as it is in PbTe and Bi₂Te₃.", "With spin–orbit coupling a gap in r²SCAN+rVV10 is usually too narrow, so it needn't be nearer the real one than the gap without."], "caution": "Some of these results are doubtful; see the notes after them.", "values": {"refractive_index_at_long_wavelengths": 2.71, "electronic_permittivity": 7.33, "refractive_index_at_589_nm": 3.27, "refractive_index_at_589_nm_by_polarisation": {"along a": 3.41, "along b": 3.26, "along c": 3.15}, "birefringence_at_long_wavelengths": 0.117, "birefringence_at_589_nm": 0.262, "abbe_number": null, "onset_of_direct_absorption_at_1_per_μm_eV": 2.08, "onset_above_band_gap_eV": 0.19, "onset_of_direct_absorption_at_10_per_μm_eV": 2.39, "direct_absorption_at_589_nm_per_μm": 1.6, "efficiency_of_an_ideal_solar_cell_0.5_μm_thick_by_direct_absorption_percent": 18.6}, "structure": {"cell": {"a": 4.224, "b": 18.726, "c": 13.491}, "sites": [["Ba", "4a", 0, 0.1154, 0], ["Ba", "4a", 0, 0.1285, 0.3563], ["Bi", "4a", 0, 0.2039, 0.6538], ["Al", "4a", 0, 0.4461, 0.2657], ["Se", "4a", 0, 0.0299, 0.6722], ["Se", "4a", 0, 0.2911, 0.0091], ["Se", "4a", 0, 0.321, 0.3117], ["Se", "4a", 0, 0.3488, 0.6764], ["Se", "4a", 0, 0.4944, 0.9188]], "relaxed_in": "r²SCAN+rVV10", "starting_structure": "a calculated one from the Alexandria database"}, "ground_state": {"method": "r²SCAN+rVV10", "program": "dft", "energy_above_hull_meV_per_atom": 0, "magnetic_order": "none"}, "notes_on_the_results": {"notes": ["Every transition is moved up by 0.32 eV, which without the coupling would make the least direct gap 2.58 eV, as in HSE06. The coupling narrows r²SCAN's least direct gap by 0.52 eV, to 1.74 eV, which the shift makes 2.06 eV. It narrows r²SCAN's band gap by 0.46 eV, and the same change turns the 2.35 eV in HSE06 into 1.88 eV.", "The polarisations' onsets lie close together: their spread, from where one reaches 1 per μm to where all do, is 0.02 eV.", "Up to 9 eV, the mean ε₂, smoothed, has peaks of 6.3 at 3.2 eV and 8.7 at 4.9 eV.", "Light of 589 nm lies above the direct gap, so the index there is the real part of a complex one, which we haven't tested and which can change fast with the wavelength. The mean index rises by 0.3129 from 656 to 486 nm, for an Abbe number of 7.3, which doesn't count, since the crystal absorbs at or near those wavelengths.", "Sunlight (AM1.5G) offers 17.4 mA/cm² above the band gap of 1.88 eV, of which a film 500 nm thick on a mirror, with no reflection at its front, absorbs 12.8 by direct transitions. With only the radiative loss of a perfect absorber with that gap, a film's efficiency would be 18.6%.", "Without the coupling, by the same functional and shift, absorption would reach 1 per μm at 2.63 eV, which is 0.28 eV above its band gap of 2.35 eV; the spread between polarisations would be 0.15 eV; the index at 589 nm would be 2.91; a film's efficiency would be 8.8%."]}, "run_times": {"this_property": ["r²SCAN single point, 2 runs (18 atoms): 27 s (20 k-points) and 67 s (80 k-points) on 4 vCPUs (AMD EPYC).", "r²SCAN single point with band energies, 2 runs (18 atoms, 20 k-points): 16 s (bands at 23 k-points) and 21 s (bands at 54 k-points) on 16 vCPUs (AMD EPYC).", "r²SCAN single point with band energies (18 atoms, 20 k-points, bands at 10 k-points): 43 s on 4 vCPUs (AMD EPYC).", "HSE06 single point with band energies (18 atoms, 20 k-points, bands at 5 k-points): 54 s on 32 vCPUs (AMD EPYC).", "r²SCAN+SOC single point with band energies (18 atoms, 20 k-points, with a search for the band edges over many further k-points): 63 s on 16 vCPUs (AMD EPYC).", "r²SCAN+SOC single point with independent-particle optics (18 atoms, 24 k-points, 648-point k-mesh for the optics, 228 empty bands): 58 min on 32 vCPUs (AMD EPYC).", "r²SCAN single point with independent-particle optics (18 atoms, 24 k-points, 648-point k-mesh for the optics, 114 empty bands): 7.4 min on 16 vCPUs (AMD EPYC).", "r²SCAN single point with independent-particle optics (18 atoms, 40 k-points, 114 empty bands): 25 min on 4 vCPUs (AMD EPYC).", "Together these used 36 vCPU-hours."]}}